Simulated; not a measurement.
{"formula": "MoBr2Cl", "space_group": "Pmmn", "property": "magnetic ordering temperature, exchange couplings and magnons", "method": {"name": "r²SCAN+U+rVV10 (U = 2.7 eV on Mo) fit to collinear orders' energies, with a classical Monte Carlo", "program": "The DFT code and UppASD 6.0.2", "known_error": "On oxides and fluorides with a U it was mostly too low, and came within a quarter of the measured ordering temperature for 7 of 9 in our first test but only 1 of 11 in a second, where it gave 0.1 to 2 times the measured one, and it was far too high for a ferromagnetic iodide."}, "notes": ["These values belong to the calculated collinear order, which may well not be the real one, and another order would have others.", "The couplings are from the energies of collinear orders, with the relaxed crystal held. 14 runs were made, in cells of up to 32 atoms. The k-meshes have 9 to 18 points.", "The Curie–Weiss temperature is much rougher than an ordering temperature, and can have the wrong sign where couplings compete.", "A coupling's neighbours are the number of such pairs that an atom of its first site has, on average.", "With the same couplings, quantum spins S would have mean-field and Curie–Weiss temperatures (S + 1)/S times as large as these classical ones.", "With a U the couplings and magnons may still be too strong. Classical spins order too low, which can hide that in the temperature.", "The remaining notes are on the crystal's structure and ground state.", "r²SCAN+U+rVV10 can choose the wrong magnetic order, or give one to a crystal that really has none."], "caution": "Some of these results are doubtful; see the notes after them.", "structure": {"origin_choice": 2, "cell": {"a": 6.347, "b": 11.121, "c": 6.475}, "sites": [["Mo", "4f", -0.0023, 0.25, 0.2422], ["Br", "2a", 0.25, 0.25, 0.9219], ["Br", "2b", 0.25, 0.75, 0.4345], ["Br", "4e", 0.25, 0.0879, 0.398], ["Cl", "4e", 0.25, 0.6, 0.9039]], "relaxed_in": "r²SCAN+U+rVV10 (U = 2.7 eV on Mo)", "starting_structure": "a calculated one, made by putting other elements into a structure from the Materials Project or the Crystallography Open Database and relaxing it with the learned potential PET-OMat"}, "values": {"neel_temperature_K": null, "mean_field_temperature_K": 629, "curie_weiss_temperature_K": -676, "model_keeps_the_order": true, "magnon_bandwidth_meV": 104, "fastest_magnon_speed_km_per_s": 50, "mean_spins_with_what_they_induce_μB": {"Mo": 3.0}, "chief_couplings": [{"pair": "Mo–Mo", "distance_Å": 3.14, "neighbours": 1, "spins": "opposed", "J_meV": -83.8}, {"pair": "Mo–Mo", "distance_Å": 3.2, "neighbours": 1, "spins": "opposed", "J_meV": -84.8}, {"pair": "Mo–Mo", "distance_Å": 6.35, "neighbours": 2, "spins": "parallel", "J_meV": -3.1}]}, "ground_state": {"method": "r²SCAN+U+rVV10", "program": "dft", "energy_above_hull_meV_per_atom": 38, "magnetic_order": "antiferromagnetic"}, "notes_on_the_results": {"notes": ["They are fitted to E = −Σ J e·e over pairs of unit vectors, so a positive J favours parallel spins. There are 7 couplings, out to 7.1 Å, which take in those of longer bonds. Of the couplings, 4 are too small to tell from none, and taken as none. The fit misses the energies by 0.36 meV per spin, where those energies span 170 meV per spin.", "All of one atom's couplings add up to: Mo +162 meV. In such a sum each counts as positive where it favours this order. In the model, parallel spins lie 169 meV per spin above this order, with the structure held.", "In the model this order is stable against every small turn, so no spiral, canting or other order lies lower.", "In a classical Monte Carlo (UppASD) it orders at 17 K, against 629 K in mean field. Its couplings of over a twentieth of the strongest join the spins only into chains. The Monte Carlo's figure then rests on what little holds the order together, and on the shape of the sample that was simulated, so it isn't given as a value. Whether and where the real crystal orders would also depend on quantum fluctuations and on the anisotropy, which is left out.", "The magnons are from linear spin-wave theory without anisotropy. The long waves' speed in the slowest direction couldn't be settled.", "The remaining notes are on the crystal's structure and ground state.", "The crystal's relaxation moved far from the starting structure.", "A U works against bonds between atoms of Mo or W, and favours moments in their place. In this crystal, atoms of Mo or W have moments, and their polyhedra share edges or faces. Not all such neighbours really bond. But if these do, their moments, their couplings and the gap may be false, and a form with shorter bonds may be more stable.", "The gap in r²SCAN+U+rVV10 may be too narrow, but a U on Mo or W can also open a gap in a crystal that is really a metal."]}, "run_times": {"this_property": ["r²SCAN+U+rVV10 single point, 4 runs (16 atoms, 18 k-points, spin-polarised): 18 to 21 s each on 4 vCPUs (Intel Xeon), summing to 78 s.", "r²SCAN+U+rVV10 single point, 10 runs (32 atoms, spin-polarised): from 8 s (9 k-points) to 26 s (12 k-points) on 16 vCPUs (Intel Xeon), summing to 2.3 min.", "UppASD, classical Heisenberg Monte Carlo temperature scan with the model's ground state and spin waves (4 spins and 8 couplings per cell, supercells of some thousands of spins): 22 s on 16 vCPUs (Intel Xeon).", "Together these used 48 vCPU-minutes."]}}